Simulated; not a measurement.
{"formula": "Cr5Al", "space_group": "Cmmm", "property": "magnetic ground state among collinear orders", "method": {"name": "r²SCAN", "program": "dft", "known_error": "On insulators without a U in our tests, it told rightly whether a magnet has a net moment or is an antiferromagnet in 124 of 135, missed measured ordered moments by 0.4 μB on average, and gave an order to 9 of 22 that really have none. Its competing phases and elements may have used any of our builds. Put on one zero, their energies agreed within 0.13 meV per atom in nine of ten, but about one magnetic run in fifty ended in another state."}, "notes": ["The moments are spins alone, and a site's is that within a sphere whose radius is about 0.4 of its atom's shortest bond.", "A label such as Cr1 counts that element's sites, in the structure's order.", "r²SCAN puts the magnetic metals Cr, Fe and Co too low in energy beside many of their compounds, so one that has been made can seem unstable, most of all where that element is among its competing phases."], "caution": "Some of these results are doubtful; see the notes after them.", "values": {"magnetic_order": "antiferromagnetic", "kind_of_order_is_decided_in_this_method": true, "net_moment_μB_per_formula_unit": 0.0, "site_moments_μB": {"Cr1": [2.56, -2.56], "Cr2": [2.58, -2.58], "Cr3": [2.52, -2.52], "Al": [0.04, -0.04]}, "list_of_orders": [{"order": "the ground state's order (spins opposed in all of the Cr1–Cr2 pairs at 2.53 Å, all of the Cr2–Cr3 pairs at 2.56 Å, all of the Cr3–Cr3 pairs at 2.64 Å and all of the Cr2–Cr2 pairs at 2.83 Å)", "energy_meV_per_magnetic_atom": -203}, {"order": "spins opposed in all of the Cr1–Cr2 pairs at 2.53 Å, all of the Cr2–Cr3 pairs at 2.56 Å, none of the Cr3–Cr3 pairs at 2.64 Å and none of the Cr2–Cr2 pairs at 2.83 Å", "energy_meV_per_magnetic_atom": 0}, {"order": "spins opposed in half of the Cr1–Cr2 pairs at 2.53 Å, all of the Cr2–Cr3 pairs at 2.56 Å, all of the Cr3–Cr3 pairs at 2.64 Å and all of the Cr2–Cr2 pairs at 2.83 Å", "energy_meV_per_magnetic_atom": 9.8}]}, "structure": {"cell": {"a": 2.994, "b": 12.637, "c": 4.218}, "sites": [["Cr", "2a", 0, 0, 0], ["Cr", "4i", 0, 0.3359, 0], ["Cr", "4j", 0, 0.1707, 0.5], ["Al", "2c", 0.5, 0, 0.5]], "relaxed_in": "r²SCAN", "starting_structure": "a calculated one from the Alexandria database"}, "ground_state": {"method": "r²SCAN", "program": "dft", "energy_above_hull_meV_per_atom": 16}, "notes_on_the_results": {"notes": ["By their coarse meshes of k-points, the list's energies can be several meV off.", "Spins are opposed in all of the Cr3–Cr3 pairs at 2.50 Å and in all of the Cr1–Cr2 pairs at 2.56 Å. The spins form alternating (100) layers, 1.5 Å apart.", "This is the lowest state found from 30 collinear starts. The list's distances and energies, per Cr, are from rougher runs with fewer k-points, on the structure relaxed from parallel spins. With the two compared states relaxed and with the full k-points, this state lies 237 meV per Cr below the state that parallel spins led to. Some spins of a parallel start turned over by themselves, so there is no relaxed parallel state to compare with. The list leaves out further states, from +172 up. In the list, the states at 0 and +9.8 are metals.", "Calculated moments can open a gap as narrow as this crystal's in one that is really a metal, as r²SCAN's do in TaSe₂, though a real gap may also be wider."]}}